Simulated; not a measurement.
{"formula": "Ca2N", "space_group": "Fd-3m", "property": "electric field gradients and quadrupole couplings", "method": {"name": "r²SCAN", "program": "dft", "known_error": "In our tests on 74 crystals, 83 quadrupole couplings of various elements lay typically 10% from the measured ones, and within 25% four times in five, though small ones can be far off."}, "notes": ["The gradients are for atoms at rest. Vzz is the tensor's principal value of largest size. A coupling is the size of eQVzz/h, for the isotope's tabulated quadrupole moment Q (Stone, IAEA, INDC(NDS)-0833, 2021)."], "caution": "Some of these results are doubtful; see the notes after them.", "structure": {"origin_choice": 2, "cell": {"a": 10.34}, "sites": [["Ca", "32e", 0.2348, 0.2348, 0.2348], ["N", "16c", 0, 0, 0]], "relaxed_in": "r²SCAN", "starting_structure": "a guess, made by putting other elements into another crystal's structure, and relaxing or resizing it with learned potentials"}, "values": {"sites": {"Ca": {"Vzz_1e21_V_per_m2": 0.75, "asymmetry": 0.0, "isotope": "43Ca", "quadrupole_coupling_size_MHz": 0.738, "highest_NQR_line_MHz": 0.158}, "N": {"Vzz_1e21_V_per_m2": -1.01, "asymmetry": 0.0, "Vzz_axis": "along ⟨111⟩", "isotope": "14N", "quadrupole_coupling_size_MHz": 0.499, "highest_NQR_line_MHz": 0.374}}}, "ground_state": {"method": "r²SCAN", "program": "dft", "energy_above_hull_meV_per_atom": 17, "magnetic_order": "none"}, "notes_on_the_results": {"notes": ["Among the atoms of N, Vzz lies along 4 different directions.", "By Löwdin's projections, N's p orbital along the axis of Vzz holds 1.46 electrons, and the two across it 1.45 each on average. These counts move charge from anions to cations, so they compare only between sites with like neighbours, and to about 0.03 electron. In our tests an imbalance of under 0.2 electron followed the gradient poorly.", "At Ca, a coarser mesh of k-points may change the gradient by up to a quarter, or by 0.04 × 10²¹ V/m² where it is small.", "The remaining notes are on the crystal's structure and ground state.", "The crystal lies 17 meV per atom above another structure of this formula, a measured one (COD 2200084) in space group R-3m.", "The ground state's bands, in r²SCAN, touch or overlap only slightly, and that functional can close a real gap."]}, "run_times": {"this_property": ["r²SCAN single point with electric field gradients, 2 runs (12 atoms): 10 s (7×7×7 k-mesh) and 21 s (9×9×9 k-mesh) on 4 vCPUs (Intel Xeon).", "r²SCAN single point (12 atoms, 7×7×7 k-mesh): 13 s on 4 vCPUs (Intel Xeon).", "Together these used 2.9 vCPU-minutes."]}}